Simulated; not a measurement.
{"formula": "KPuTe4", "space_group": "P4/nbm", "property": "effective masses", "method": {"name": "r²SCAN+rVV10 without spin–orbit coupling or phonons, as the bare bands' conductivity masses, averaged over each edge's carriers at 300 K", "program": "The DFT code and BoltzTraP2 26.3.1"}, "notes": ["A carrier's mass is the harmonic mean over directions.", "The distance to the next band is the least at one k-point, among the states within 0.1 eV of the edge.", "The masses are averaged over magnetic domains.", "The moments are held in their order, which a real crystal may have lost at 300 K. Another order, even of nearly the same energy, can halve or double a heavy mass.", "Values are capped at 50 mₑ. A heavier mass is only rough, and the interpolation's noise can make it far too light.", "In reality an actinide's 5f bands are much changed by spin–orbit coupling and by correlation, which are left out, so the figures for any edge that is made of them are only a rough guide.", "The remaining notes are on the crystal's structure and ground state.", "A partly filled 5f shell has several states in r²SCAN, and a calculation can end in one that is up to 0.1 eV per atom above the lowest, with another gap and another ranking of the magnetic orders.", "With moments on an open 5f shell, the gap in r²SCAN+rVV10 was typically one to two thirds of HSE06's in our tests, both without spin–orbit coupling, which may narrow them.", "With spin–orbit coupling a gap in r²SCAN+rVV10 is usually too narrow, so it needn't be nearer the real one than the gap without.", "r²SCAN+rVV10 can choose the wrong magnetic order, or give one to a crystal that really has none."], "caution": "Some of these results are doubtful; see the notes after them.", "values": {"electron_mass_mₑ": 5.6, "electron_masses_by_direction_mₑ": {"in the ab plane": 3.7, "along c": "over 50"}, "electron_density_of_states_mass_mₑ": 5.8, "effective_density_of_conduction_states_at_300_K_per_cm3": 3.5e+20, "distance_to_the_next_conduction_band_of_its_spin_eV": 0.0, "hole_mass_mₑ": 4.1, "hole_masses_by_direction_mₑ": {"in the ab plane": 2.8, "along c": "over 50"}, "hole_density_of_states_mass_mₑ": 5.2, "effective_density_of_valence_states_at_300_K_per_cm3": 3e+20, "distance_to_the_next_valence_band_of_its_spin_eV": 0.0}, "structure": {"origin_choice": 2, "cell": {"a": 6.883, "c": 8.682}, "sites": [["K", "2a", 0.25, 0.25, 0], ["Pu", "2b", 0.25, 0.25, 0.5], ["Te", "8m", 0.1067, 0.8933, 0.2835]], "relaxed_in": "r²SCAN+rVV10", "starting_structure": "a calculated one from the Alexandria database"}, "ground_state": {"method": "r²SCAN+rVV10", "program": "dft", "energy_above_hull_meV_per_atom": 0, "magnetic_order": "antiferromagnetic"}, "notes_on_the_results": {"notes": ["Electrons: 3.73 mₑ in the ab plane and 640 along c, with a harmonic mean of 5.58. Their density-of-states mass, with all bands and valleys, is 5.77 mₑ. At the edge's own wavevector, the next band of its spin lies 0.25 eV higher. Among the states within 0.1 eV of the edge, that vertical distance falls to zero.", "Holes: 2.75 mₑ in the ab plane and 71 along c, with a harmonic mean of 4.05. Their density-of-states mass, with all bands and valleys, is 5.22 mₑ. At the edge's own wavevector, the next band of its spin lies 0.05 eV lower. Among the states within 0.1 eV of the edge, that vertical distance falls to zero.", "The gap of these bands, 0.52 eV, is well under HSE06's, 1.16, so their edges may be other states than the real ones, or have other shapes.", "The magnetic cell is twice as large as the crystal's primitive cell. That folds the bands, so the next band can be the same one, brought from another wavevector.", "The remaining notes are on the crystal's structure and ground state.", "The ground state's moments on plutonium are the spins alone, without the orbital moments that spin–orbit coupling brings. The real moments on plutonium, and their order, may be quite different, or they may vanish.", "The ground state's band edges weren't searched for again with spin–orbit coupling, so its gap with that may be too wide."], "on_the_method": {"known_error": "We have no test on magnets or on bands as narrow as its electrons' and holes', whose masses depend strongly on the functional, and whose real carriers often hop as small polarons."}}, "run_times": {"this_property": ["r²SCAN+rVV10 single point with band energies, 6 runs (24 atoms, 54 k-points, spin-polarised): from 9.8 min (bands at 23 k-points) to 24 min (bands at 320 k-points) on 16 vCPUs (Intel Xeon), summing to 1.7 h.", "BoltzTraP2, band interpolation and Boltzmann transport (24 atoms, 24 bands, 567 irreducible k-points): 20 s on 4 vCPUs (Intel Xeon).", "Together these used 27 vCPU-hours."]}}